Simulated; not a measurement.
{"formula": "CuCr2WO8", "space_group": "Cmmm", "property": "electric field gradients and quadrupole couplings", "method": {"name": "r²SCAN+U (U = 3 eV on Cu, 1 eV on Cr and 3 eV on W)", "program": "dft", "known_error": "In our tests on 74 crystals, none a known magnet or with a U, 83 quadrupole couplings lay typically 10% from the measured ones, but small ones can be far off, and in four salts with nearly degenerate d orbitals Fe's Mössbauer splittings were mostly 1.6 to 3 times too large."}, "notes": ["The gradients are for atoms at rest. Vzz is the tensor's principal value of largest size. A coupling is the size of eQVzz/h, for the isotope's tabulated quadrupole moment Q (Stone, IAEA, INDC(NDS)-0833, 2021). A site's number counts its element's sites in the structure's order.", "Spin–orbit coupling is left out, which can move the gradients at and beside W. In our tests it moved some heavy elements' by next to nothing, and Bi's in Bi₂Se₃ by over half.", "We haven't compared a gradient at W with measurement, so the known error doesn't cover it.", "The gradients are those of the magnetic state, whose order, uneven filling of the orbitals or slight distortion can give a site a gradient or an asymmetry that the structure's symmetry forbids. Where it makes a site's atoms differ, the largest is given. An NQR line leaves out the hyperfine field of that order, which would split it.", "The remaining notes are on the crystal's structure and ground state.", "r²SCAN+U can choose the wrong magnetic order, or give one to a crystal that really has none."], "caution": "Some of these results are doubtful; see the notes after them.", "values": {"sites": {"Cu": {"Vzz_1e21_V_per_m2": -22.7, "asymmetry": 0.12, "Vzz_axis": "along a (towards a neighbouring O)", "isotope": "63Cu", "quadrupole_coupling_size_MHz": 121, "highest_NQR_line_MHz": 60.4}, "Cr": {"Vzz_1e21_V_per_m2": 5.04, "asymmetry": 0.7, "isotope": "53Cr", "quadrupole_coupling_size_MHz": 18.3, "highest_NQR_line_MHz": 9.86}, "W": {"Vzz_1e21_V_per_m2": 10.7, "asymmetry": 0.31}, "O1": {"Vzz_1e21_V_per_m2": 2.5, "asymmetry": 0.27, "isotope": "17O", "quadrupole_coupling_size_MHz": 1.55, "highest_NQR_line_MHz": 0.458}, "O2": {"Vzz_1e21_V_per_m2": -4.53, "asymmetry": 0.4, "isotope": "17O", "quadrupole_coupling_size_MHz": 2.81, "highest_NQR_line_MHz": 0.817}, "O3": {"Vzz_1e21_V_per_m2": 5.0, "asymmetry": 0.96, "isotope": "17O", "quadrupole_coupling_size_MHz": 3.09, "highest_NQR_line_MHz": 0.824}}}, "structure": {"cell": {"a": 6.506, "b": 6.439, "c": 5.859}, "sites": [["Cu", "2a", 0, 0, 0], ["Cr", "4l", 0, 0.5, 0.241], ["W", "2d", 0, 0, 0.5], ["O", "4g", 0.3185, 0, 0], ["O", "4h", 0.3007, 0, 0.5], ["O", "8n", 0, 0.2014, 0.2637]], "relaxed_in": "r²SCAN+U (U = 3 eV on Cu, 1 eV on Cr and 3 eV on W)", "starting_structure": "a calculated one from the Alexandria database"}, "ground_state": {"method": "r²SCAN+U", "program": "dft", "energy_above_hull_meV_per_atom": 73, "magnetic_order": "ferrimagnetic"}, "notes_on_the_results": {"notes": ["By Löwdin's projections, Cu's d orbitals hold 9.22 electrons, and dxy + dx²−y² − (dxz + dyz)/2 − dz² is −0.52, with z along the axis of Vzz. These counts move charge from anions to cations, so they compare only between sites with like neighbours, and to about 0.03 electron. A positive imbalance makes Vzz more positive, but uneven p orbitals, which aren't counted, often outweigh it.", "At Cr, W, O1, O2 and O3, a coarser mesh of k-points may change the gradient by up to a quarter, or by 0.04 × 10²¹ V/m² where it is small.", "Where the asymmetry is near 1, Vzz's sign and axis say little.", "The remaining notes are on the crystal's structure and ground state.", "The electrons with a U may settle in several states, and this is the lowest that a search found in this cell.", "The crystal comes out as a metal with its U, which suits insulators: a U favours moments, and an order of charges or orbitals that would open a gap can be missed."]}, "run_times": {"this_property": ["r²SCAN+U single point with electric field gradients, 2 runs (12 atoms, spin-polarised): 38 s (720 k-points) and 45 s (1,536 k-points) on 16 vCPUs.", "r²SCAN+U single point (12 atoms, 768 k-points, spin-polarised): 32 s on 16 vCPUs (AMD EPYC).", "Together these used 31 vCPU-minutes."]}}